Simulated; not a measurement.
{"property": "core-level binding energies and their shifts (XPS)", "surface": "Ru(0001), with a quarter layer of O in hcp hollows (2×2)", "species": "What this step leaves on the surface.", "step": "Dissociative adsorption, on Ru(0001), with a quarter layer of O in hcp hollows (2×2): NH₃ dissociates at a bond to H", "equation": "NH₃ → NH₂* + H*", "notation": "A star marks what is bound to the surface.", "molecules": ["NH₃, ammonia"], "structure_from": "r²SCAN+rVV10 in our DFT code relaxed it, after a search with a learned potential. In that functional the step's energy is -1.10 eV, where a negative one is downhill. That doesn't show that the step occurs, and the product may have lower forms.", "series": ["Core levels after a step on several surfaces: NH₃ dissociates at a bond to H, changing the surface", "Core levels after a step on Ru(0001), with a quarter layer of O in hcp hollows (2×2): HY dissociates at a bond to H, changing the molecule HY"], "slab": "The slab was cut from the bulk crystal, with 4 atomic layers. The lowest 2 are held at the bulk's places. Here its cell has 64 Ru, 4 O, N and 3 H in all, on 1.01 nm², which makes 0.99 of the added species per nm².", "definition": "A binding energy is the energy that takes one electron out of that atom's core shell, with the other electrons relaxed and the nuclei held, as in the main line of an X-ray photoelectron spectrum (XPS). It counts from the Fermi level. For a shift from a gas, the clean face's work function is added. A shift is this line less the other, so that a positive one is a higher binding energy. Its initial-state part is the change in the depth of the shell's Kohn–Sham level without a hole, and its final-state part is the rest, which is negative where the hole is better screened. Satellites, multiplets and vibrations are left out.", "method": "Plane-wave PAW DFT in VASP 6.6.1, in r²SCAN, RPBE and PBEsol, all on that one structure, with a cutoff of 450 eV, real-space projectors, Gaussian smearing of 0.15 eV, a shifted 3×3 mesh, and the Coulomb kernel cut off across the vacuum. The PAW files are Ru, O, N_GW and H. Each energy is the difference of two self-consistent total energies, with and without the hole (ΔSCF). The hole is spherical and has no spin, and the rest of the core is frozen. The runs have no spin. The electron goes to the Fermi level. Our own classical correction, for a charge and its mirror image with the calculated dipole, takes out the repulsion of the hole's periodic images. Charges are Bader's, from critic2, and count the hole's own. They're only a rough guide to a shift, since a hole makes its atom's basin swell, and the border between two atoms of one element moves easily. So a species' gain of Bader electrons overstates what the hole draws from the slab, most of all where its atom is bonded to the surface. A bond here is a distance within about 0.4 Å of the sum of two covalent radii.", "scale": "The calculation gives only differences, so each functional is made to match one measured line of each element, which no shift depends on: N 1s at 405.52 eV in NH3 gas (as given by Jana and Herbert, 2023); Ru 3d5/2 at 280 eV from the Fermi level in ruthenium (as given by the X-Ray Data Booklet).", "known_errors": "Our lab check was on faces of metals, clean and with atoms or small molecules. r²SCAN missed 19 measured shifts of the substrate's own top atoms by 0.07 eV on average, or 20% of their mean size (RPBE by 0.06 eV and PBEsol by 0.06 eV), and by 0.1 at most, and had the right sign in 15 of the 15 of 0.2 eV or more. It missed 34 binding energies by 0.20 eV on average, or 0.05% (RPBE by 0.26 eV and PBEsol by 0.27 eV), and by 0.7 at most. In a change of those from one species or surface to another it missed by 0.29 eV, or 23% of the changes' mean size. That met our own marks. On the molecules by which we chose the PAW files, r²SCAN's shifts differed on average from those of all-electron PySCF, whose whole core relaxes, by 0.04 eV for N (1%; 8 molecules; 0.02 eV in the final-state part alone) and 0.34 eV for Ru (5%; 3 molecules; 0.07 eV in the final-state part alone). In tests on Al, Cu or Ru, a line moved by 0.02 eV on average and 0.07 at most with the holes twice as far apart, at the same coverage (6 holes, in PBEsol); by 0.01 eV on average and 0.02 at most with a finer k-mesh (6 holes, in PBEsol); by 0.04 eV on average and 0.14 at most with a cutoff of 600 eV and exact projectors (6 holes, in r²SCAN). At the top of a tall species the holes' distance moved one by 0.11 eV. No thicker slab of a metal was tested. No shift of a surface species from a free molecule was checked against measurements, and such a one also has the error of the face's vacuum level. The lines are for this coverage, and include the field of the species in the other cells. In three PBEsol tests outside metals, a quarter of the coverage moved a line by 0.14 to 0.37 eV, or 14 to 27% of the species' change to the vacuum level. A line also depends on its structure: bonds 0.02 Å shorter moved one molecule's Hf 4f by 0.22 eV.", "substrate": {"about": "Its own lines are of a hole in a supercell of 96 atoms of the bulk crystal, at the slab's calculated lattice. The scales' crystals have lattices of their own, so even a pure metal's line can differ a little from the one that sets its scale.", "binding_energy_eV": {"Ru 3d5/2": {"r²SCAN": 279.99, "RPBE": 280.0, "PBEsol": 279.99}}, "clean_face's_work_function_eV": {"r²SCAN": 5.21, "RPBE": 5.02, "PBEsol": 5.3}, "work_function_with_the_species_in_r²SCAN_eV": 4.82}, "lines": [{"line": "N 1s", "atom": "N1", "which_is": "N in NH2, bonded to 2 H, and to 2 Ru of the surface", "atoms_like_it_with_itself": 1, "bond_lengths_ang": {"H": [1.02, 1.02], "surface Ru": [2.07, 2.14]}, "height_over_the_clean_face's_outermost_heavy_atom_ang": 0.6, "binding_energy_eV": {"r²SCAN": 397.93, "RPBE": 398.02, "PBEsol": 398.11}, "shifts": [{"from": "free NH3's N bonded to 3 H", "eV": {"r²SCAN": -2.38, "RPBE": -2.48, "PBEsol": -2.11}, "initial-state_part_in_r²SCAN_eV": 2.3, "final-state_part_in_r²SCAN_eV": -4.68}], "in_r²SCAN": {"bader_charge_without_and_with_the_hole_e": [-1.17, -1.2], "species'_gain_of_bader_electrons_with_the_hole": 0.63, "correction_for_the_hole's_images_already_included_eV": -0.01}}, {"line": "Ru 3d5/2", "atom": "Ru2", "which_is": "surface Ru bonded to H, O and 9 Ru, and to N of the species", "atoms_like_it_with_itself": 1, "bond_lengths_ang": {"H": [1.82], "O": [2.06], "Ru": "2.59 to 2.91", "species N": [2.14]}, "height_over_the_clean_face's_outermost_heavy_atom_ang": -0.9, "binding_energy_eV": {"r²SCAN": 280.23, "RPBE": 280.21, "PBEsol": 280.2}, "shifts": [{"from": "the substrate's own line", "eV": {"r²SCAN": 0.23, "RPBE": 0.22, "PBEsol": 0.21}, "initial-state_part_in_r²SCAN_eV": 0.27, "final-state_part_in_r²SCAN_eV": -0.04}], "in_r²SCAN": {"bader_charge_without_and_with_the_hole_e": [0.43, 0.1], "correction_for_the_hole's_images_already_included_eV": 0.0}}, {"line": "Ru 3d5/2", "atom": "Ru3", "which_is": "surface Ru bonded to H, O and 9 Ru", "atoms_like_it_with_itself": 1, "bond_lengths_ang": {"H": [1.95], "O": [2.01], "Ru": "2.54 to 2.86"}, "height_over_the_clean_face's_outermost_heavy_atom_ang": -1.1, "binding_energy_eV": {"r²SCAN": 280.08, "RPBE": 280.06, "PBEsol": 280.06}, "shifts": [{"from": "the substrate's own line", "eV": {"r²SCAN": 0.08, "RPBE": 0.07, "PBEsol": 0.07}, "initial-state_part_in_r²SCAN_eV": 0.16, "final-state_part_in_r²SCAN_eV": -0.08}], "in_r²SCAN": {"bader_charge_without_and_with_the_hole_e": [0.28, -0.04], "correction_for_the_hole's_images_already_included_eV": 0.0}}, {"line": "Ru 3d5/2", "atom": "Ru4", "which_is": "surface Ru bonded to 9 Ru, and to N of the species", "atoms_like_it_with_itself": 1, "bond_lengths_ang": {"Ru": "2.57 to 2.74", "species N": [2.07]}, "height_over_the_clean_face's_outermost_heavy_atom_ang": -1.2, "binding_energy_eV": {"r²SCAN": 279.79, "RPBE": 279.8, "PBEsol": 279.81}, "shifts": [{"from": "the substrate's own line", "eV": {"r²SCAN": -0.21, "RPBE": -0.19, "PBEsol": -0.18}, "initial-state_part_in_r²SCAN_eV": -0.18, "final-state_part_in_r²SCAN_eV": -0.03}], "in_r²SCAN": {"bader_charge_without_and_with_the_hole_e": [0.18, -0.14], "correction_for_the_hole's_images_already_included_eV": 0.0}}, {"line": "Ru 3d5/2", "atom": "Ru5", "which_is": "surface Ru bonded to H and 9 Ru", "atoms_like_it_with_itself": 1, "bond_lengths_ang": {"H": [1.89], "Ru": "2.56 to 2.76"}, "height_over_the_clean_face's_outermost_heavy_atom_ang": -1.2, "binding_energy_eV": {"r²SCAN": 279.52, "RPBE": 279.54, "PBEsol": 279.55}, "shifts": [{"from": "the substrate's own line", "eV": {"r²SCAN": -0.47, "RPBE": -0.45, "PBEsol": -0.44}, "initial-state_part_in_r²SCAN_eV": -0.38, "final-state_part_in_r²SCAN_eV": -0.09}], "in_r²SCAN": {"bader_charge_without_and_with_the_hole_e": [0.04, -0.25], "correction_for_the_hole's_images_already_included_eV": 0.0}}], "agreement_of_the_functionals": {"shifts_whose_sign_they_agree_on": 4, "shifts_whose_sign_they_disagree_on": 0, "other_shifts_within_0.1_eV_of_zero_in_one_or_more": 1, "their_mean_span": "0.09 eV, or 14% of the shifts' mean size"}, "clean_face's_top_atoms'_binding_energies_in_r²SCAN_eV": ["Ru bonded to O and 9 Ru, 1.1 Å deep: 280.10", "Ru bonded to 9 Ru, 1.2 Å deep: 279.49", "Ru bonded to 12 Ru, 3.2 Å deep: 280.20"], "structure": {"about": "In Å, with z along the outward normal. The atoms with lines are numbered, and the rest of the species and the slab's nearest atoms follow.", "cell_ang": [[10.788, 0.0, 0.0], [-5.394, 9.343, 0.0], [0.0, 0.0, 19.0]], "atoms": ["N1 0.00 0.00 0.00", "Ru2 -0.91 -1.25 -1.47", "Ru3 0.36 -3.52 -1.67", "Ru4 0.32 1.04 -1.76", "Ru5 -2.37 -3.58 -1.76", "H 0.80 -0.31 0.55", "H -0.74 0.31 0.63", "H -1.10 -2.82 -0.58", "O 0.34 -5.20 -0.55", "O -2.53 -0.39 -0.52", "O 3.04 -0.48 -0.56", "Ru 1.66 -1.34 -1.74", "Ru -1.01 -2.80 -3.78", "Ru 0.31 -0.51 -3.80", "Ru -3.74 -2.81 -3.79", "Ru -1.04 1.86 -3.79", "Ru -2.37 -5.18 -3.78", "Ru 1.65 -2.82 -3.80", "Ru 1.70 1.87 -3.79", "Ru 3.03 -3.60 -1.80", "Ru -5.06 -3.51 -1.69", "Ru -3.81 -1.31 -1.69", "Ru 0.33 -5.15 -3.84", "Ru 3.03 1.17 -1.69", "Ru -3.64 -5.97 -1.69", "Ru -1.10 -5.98 -1.69", "Ru -1.09 3.36 -1.69", "Ru -2.40 1.18 -1.72", "Ru 1.76 -5.98 -1.69", "Ru -2.36 -0.49 -3.83", "O -5.06 -5.15 -0.56"]}, "run_times": ["the ground state of a slab in VASP, in PBEsol and then RPBE and then r²SCAN (72 atoms): 1,401 s on 16 vCPUs (AMD EPYC).", "a core hole of a slab in VASP, in PBEsol and then RPBE and then r²SCAN, 5 runs (72 atoms): 1,091 to 2,048 s each on 16 vCPUs (AMD EPYC, Intel Xeon)."]}